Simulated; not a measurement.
{"step": "Ti(C2H5)Br3* → Ti(C2H4)Br3* + H*", "face": "γ-TiAl(110)", "about": "Part of a network of reactions for the thermal atomic layer deposition of TiAl on itself. The slab was cut from the crystal at rev-vdW-DF2's lattice (a = 2.808, c = 4.064 Å), and is 8.4 Å thick, with its lowest 57% of atoms held and Al outermost. Its indices are those of the usual four-atom cell, whose a is √2 times that one. In rev-vdW-DF2 it had the lowest surface energy, by only 1 to 3%, of 8 endings of 5 low-index faces that aren't polar, each in its smallest cell, at chemical potentials midway between those of the film's equilibria with its two neighbouring solids. In rev-vdW-DF2's tests of this slab with Cl, CO and an adatom, a finer k-mesh than the energies' moved an energy of adsorption by up to 0.02 eV (1.3%), a wider cell (where the site was the same) by 0.02 eV (1.4%), and more held layers by 0.09 eV (6.0%), where the percentages are of those energies' mean size. The film is taken to be this form of the crystal, though it may grow in another, or be amorphous. The clean slab has no moment in rev-vdW-DF2, but r²SCAN+rVV10 has a magnetic state that is 5 meV an atom lower, which isn't used.", "method": "Plane-wave PAW DFT in our DFT code. rev-vdW-DF2 made the structures and vibrations, from starts that learned potentials proposed, and r²SCAN+rVV10, optB88-vdW and RPBE are single points on those structures. optB88-vdW is close kin to rev-vdW-DF2, so their agreement shows little, and RPBE has no dispersion, so it binds large fragments too weakly. A star marks what is adsorbed. Each fragment is alone in its cell on a clean face, where a film that grows is crowded and rough. Energies are electronic, with no zero-point energy unless they say so. The slab is Al48Ti36, with its lowest 48 atoms held, in a cell of 1.37 nm² by 25 Å, with a dipole correction. Its k-mesh is 2×2 shifted for structures and 3×3 for energies, which are extrapolated from a Gaussian smearing of 0.2 eV. Each energy had a search for lower electronic states. rev-vdW-DF2's also tested for a magnet, and the other methods have spin only where it found one. Wavenumbers are with the slab held still, so by the reduced mass the stretch of a bond to one of its atoms is too low, by up to about half where that atom is much the lighter. Reactants and products are each at their lowest found, and apart, from runs that aren't among those timed here. Atoms count as bonded within 1.22 times the sum of their covalent radii plus 0.1 Å, and hollows of different stacking aren't told apart.", "search": "The learned potential PET-MAD began 18 scans and 40 guesses with the bonds half made, and refined the lowest, which it also tried at 24 other places. Another learned potential climbed from 32 copies of the lowest tops. DFT tried 3 of the lowest paths, and a lower one may exist. Moves between sites and conformers are taken to be faster than the step. One calculator jumped between all these structures, which is the likely cause of any warning on its trajectory's energy.", "known_errors": ["Against 15 barriers of small molecules on Ru, Rh, Ir and NiAl, derived from measurements (three are those of functionals that match molecular beams, one of them RPBE), the mean absolute error was 0.41 eV (46% of the mean size) in rev-vdW-DF2, 0.50 (55%) in r²SCAN+rVV10, 0.35 (39%) in optB88-vdW and 0.16 (18%) in RPBE. On average rev-vdW-DF2 put the 7 from the gas 0.56 eV (77%) too low, the 5 splittings on the surface 0.29 eV (31%) too low and the 3 recombinations 0.28 eV (22%) too high. In rev-vdW-DF2, 29 differences between them of over 0.2 eV (0.87 on average) were 58% off, and 86% had the right sign. So rev-vdW-DF2 missed our pass mark (0.2 eV and 25%, with differences under 50% off and 85% right in sign). RPBE met it. Trends between faces are barely tested. No measured case had a halogen, a precursor or a large ligand, or was on Mo or a silicide.", "In all 26 whole reactions that were checked against tabulated enthalpies (of metal halides, carbonyls and RuO₄), all four methods put the way from the gaseous precursor to the film too far uphill, by a mean 1.6 to 1.9 eV a molecule (47% to 57% of the mean size). Their spread doesn't show this error, and how it's shared among the steps is unknown.", "A random 162 steps were searched again on PET-MAD alone, about three times as hard and from another seed. In rev-vdW-DF2 its top was over 0.1 eV lower (about 14% of a typical barrier) in 24, and that much higher in 11. Only 10 of the lower ones were converged saddles that lead to the products, and those were at most 0.5 eV lower.", "As a test of the program alone, VASP made r²SCAN+rVV10 single points on the same structures for 1099 steps of smaller fragments without spin. Its barriers differed from our DFT code's by a mean 0.004 eV (0.6% of their mean size), and by at most 0.03."], "outcome": "The top is a saddle that was converged on DFT's forces, with a negative curvature along its mode. DFT relaxations from its two sides gave the structures before and after it. Those could stop at 0.05 eV/Å, so either may be a shelf and no true minimum.", "top_above_the_reactants_eV": {"rev-vdW-DF2": 0.94, "r²SCAN+rVV10": 0.97, "optB88-vdW": 0.95, "RPBE": 0.91, "range": "0.06 eV, 6% of their mean size (0.03 eV without RPBE)"}, "reaction_energy_eV": {"rev-vdW-DF2": 0.07, "r²SCAN+rVV10": 0.07, "optB88-vdW": 0.08, "RPBE": 0.26, "range": "0.19 eV, 158% of their mean size (0.01 eV without RPBE)", "signs": "agree"}, "rates": {"about": "By transition-state theory, at kT/h over the highest in free energy of the top and the two sides, with no tunnelling, diffusion or count of equivalent paths. Where two fragments meet, a constant is per site, and is to be multiplied by both coverages. The adsorbate's atoms vibrate harmonically on a rigid slab, with imaginary modes and those under 50 cm⁻¹ raised to that, which understates the entropy of what is loosely bound.", "°C": [200, 300, 400], "forward": {"rev-vdW-DF2_zero_point_change_to_the_top_eV": -0.12, "rev-vdW-DF2_prefactor_over_the_top_at_300_°C_per_s": "7.1e+12", "log10_rate_constant_per_s": {"rev-vdW-DF2": [4.0, 5.6, 6.7], "r²SCAN+rVV10": [3.7, 5.3, 6.5], "optB88-vdW": [3.9, 5.5, 6.7], "RPBE": [4.4, 5.9, 7.0], "range": [0.7, 0.6, 0.5], "range_without_RPBE": [0.3, 0.3, 0.2]}}, "backward": {"rev-vdW-DF2_zero_point_change_to_the_top_eV": 0.03, "rev-vdW-DF2_prefactor_over_the_top_at_300_°C_per_s": "2.8e+13", "log10_rate_constant_per_s": {"rev-vdW-DF2": [3.7, 5.5, 6.7], "r²SCAN+rVV10": [3.4, 5.2, 6.5], "optB88-vdW": [3.8, 5.5, 6.7], "RPBE": [6.1, 7.4, 8.4], "range": [2.7, 2.2, 1.9], "range_without_RPBE": [0.4, 0.3, 0.2]}}}, "in_rev-vdW-DF2": {"apart": {"Ti(C2H5)Br3*": "Ti to 4 Al and 1 Ti; Br to 1 Al (×3); C to 1 Al", "Ti(C2H4)Br3*": "Ti to 4 Al and 1 Ti; Br to 1 Al (×3); C to 1 Al (×2)", "H*": "H to 1 Al and 2 Ti"}, "along_the_path": {"before": {"eV_against_the_top_on_the_structures_mesh": -0.11, "parting_C8–H10_Å": 1.21, "bonded": "Ti to 4 Al and 1 Ti; Br to 1 Al (×3)"}, "top": {"eV_against_the_top_on_the_structures_mesh": 0.0, "parting_C8–H10_Å": 1.55, "bonded": "Ti to 4 Al and 1 Ti; Br to 1 Al (×3); H to 1 Al"}, "after": {"eV_against_the_top_on_the_structures_mesh": -0.2, "parting_C8–H10_Å": 2.92, "bonded": "Ti to 4 Al and 1 Ti; Br to 1 Al (×3); H to 1 Al"}}, "at_the_top": {"bonds_to_the_slab_Å": {"Ti1–Al(s)": [2.86, 3.04, 3.04, 3.08], "Ti1–Ti(s)": [2.94], "Br2–Al(s)": [2.45], "Br3–Al(s)": [2.48], "Br4–Al(s)": [2.51], "H10–Al(s)": [1.93]}, "own_bonds_Å": {"Ti1–Br2": 2.7, "Ti1–Br3": 2.73, "Ti1–Br4": 2.65, "Ti1–C5": 2.39, "Ti1–C8": 2.53, "C5–C8": 1.4, "Ti1–H10": 1.83}, "bader_charge_e": -1.42, "bader_charges_e": {"Ti1": 1.3, "Br2": -0.73, "Br3": -0.73, "Br4": -0.72, "C5": -0.19, "C8": -0.09}, "work_function_eV": {"clean": 4.29, "with_it": 4.38}, "d_band_centre_of_the_bonded_atoms_when_clean_eV": 1.13, "largest_move_of_a_slab_atom_Å": 0.2, "wavenumbers_cm-1": "534i 27 41 46 79 83 92 123 124 132 141 160 179 190 230 267 373 425 464 734 801 857 1044 1123 1209 1249 1407 1455 1506 3017 3075 3097 3165", "structure_Å": "Ti1 0.00 0.00 1.74; Br2 1.82 1.85 2.50; Br3 -1.76 -1.99 2.36; Br4 -1.86 1.63 2.69; C5 0.37 -0.46 4.06; H6 -0.57 -0.87 4.41; H7 0.68 0.48 4.51; C8 1.33 -1.29 3.47; H9 1.13 -2.37 3.39; H10 1.41 -1.16 1.92; H11 2.38 -1.03 3.53; Ti(s) -0.12 0.17 -1.19; Al(s) 2.00 1.57 0.08; Al(s) -2.16 1.57 0.20; Al(s) 1.96 -1.24 0.08; Al(s) -2.21 -1.22 0.04"}}, "notes": ["Past the top further bonds part, to give TiHBr3* + C2H4*, so the path doesn't end at the equation's products, and any backward rate follows only from detailed balance."], "run_times": ["a search for a fragment's poses with the learned potential PET-MAD (95 atoms): 1,542 s on 16 vCPUs (Intel Xeon).", "a search for a step's saddles with the learned potential PET-MAD (95 atoms): 1,763 s on 16 vCPUs (AMD EPYC).", "rev-vdW-DF2 search for a saddle and its ends in our DFT code, with the learned potential PET-MAD choosing the steps, 2 runs (95 atoms): 547 to 549 s each on 16 vCPUs (AMD EPYC, Intel Xeon).", "rev-vdW-DF2 relaxation of a slab in our DFT code (84 atoms): 24 s on 16 vCPUs (AMD EPYC).", "rev-vdW-DF2 single point on a slab in our DFT code, with a search for lower electronic states, 3 runs (84 to 95 atoms): 22 to 288 s each on 16 vCPUs (AMD EPYC).", "r²SCAN+rVV10 single point on a slab in our DFT code, with a search for lower electronic states, 2 runs (84 to 95 atoms): 85 to 196 s each on 16 vCPUs (AMD EPYC).", "optB88-vdW single point on a slab in our DFT code, with a search for lower electronic states, 2 runs (84 to 95 atoms): 35 to 50 s each on 16 vCPUs (AMD EPYC).", "RPBE single point on a slab in our DFT code, with a search for lower electronic states, 2 runs (84 to 95 atoms): 26 to 38 s each on 16 vCPUs (AMD EPYC).", "searches for saddles and their ends with a learned potential, and not DFT (95 atoms): 29 s on one shared H100.", "rev-vdW-DF2 force constants of an adsorbate by finite differences in our DFT code, 2 runs (95 atoms): 613 to 675 s each on 16 vCPUs (AMD EPYC, Intel Xeon)."]}